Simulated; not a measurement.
{"formula": "Nd2Ti2O7", "space_group": "P2_1", "property": "band gap under pressure", "method": {"name": "r²SCAN, from cells of slightly less and more volume with the shape and atoms relaxed, at 0 K", "program": "our DFT code", "known_error": "In our tests of r²SCAN on nine mostly stiff crystals without moments, the gap's dE/d ln V was on average 1.0 eV from the measured one and its dE/dP 7 meV per GPa, though a soft crystal's error per GPa can be many times that; none of those tests used our PAW files with 4f in the core."}, "notes": ["The remaining notes are on the crystal's structure and ground state.", "Nd is calculated as trivalent, with its 4f electrons held in the core, so their moment and levels are left out. Its PAW file is pslibrary's, regenerated with an added f projector that was set by agreement with VASP.", "The gap in r²SCAN is usually too narrow, but the 4f levels that are left out, above all Pr's and Tb's, can really lie inside a wide gap, and make the real one narrower still."], "caution": "Some of these results are doubtful; see the notes after them.", "structure": {"cell": {"a": 7.671, "b": 5.488, "c": 13.108, "beta": 98.49}, "sites": [["Nd", "2a", 0.1453, 0, 0.0718], ["Nd", "2a", 0.2293, 0.5975, 0.4106], ["Nd", "2a", 0.2815, 0.1091, 0.6211], ["Nd", "2a", 0.3509, 0.5688, 0.8826], ["Ti", "2a", 0.0315, 0.5936, 0.6197], ["Ti", "2a", 0.0728, 0.0679, 0.8204], ["Ti", "2a", 0.4144, 0.5601, 0.1743], ["Ti", "2a", 0.4719, 0.0953, 0.3777], ["O", "2a", 0.0224, 0.9109, 0.6831], ["O", "2a", 0.0431, 0.3355, 0.5196], ["O", "2a", 0.0781, 0.8008, 0.9058], ["O", "2a", 0.1164, 0.3984, 0.7276], ["O", "2a", 0.1301, 0.2849, 0.9286], ["O", "2a", 0.174, 0.6607, 0.195], ["O", "2a", 0.2228, 0.0422, 0.3908], ["O", "2a", 0.2729, 0.6843, 0.5921], ["O", "2a", 0.3272, 0.0033, 0.8062], ["O", "2a", 0.3734, 0.2776, 0.1116], ["O", "2a", 0.4094, 0.7684, 0.0587], ["O", "2a", 0.4326, 0.4148, 0.3186], ["O", "2a", 0.4673, 0.3363, 0.5214], ["O", "2a", 0.4972, 0.4025, 0.7305]], "relaxed_in": "r²SCAN", "starting_structure": "a measured one from the Crystallography Open Database"}, "values": {"gap_slope_with_pressure_meV_per_GPa": null, "gap_slope_with_log_volume_eV": null, "least_direct_gap_slope_with_log_volume_eV": null, "hydrostatic_bulk_modulus_GPa": 154}, "ground_state": {"method": "r²SCAN", "program": "our DFT code", "energy_above_hull_meV_per_atom": 0, "band_gap_eV": 3.38, "magnetic_order_without_4f_moments": "none"}, "notes_on_the_results": {"notes": ["With 2% less and more volume (steps of 0.02 in ln V), and the shape and atoms relaxed, the pressure changes by +3.28 and −2.86 GPa, which is a bulk modulus of 154 GPa. Each 1% of volume changes a by 0.13%, b by 0.30% and c by 0.55%, and the angles too.", "The r²SCAN gap changes by −28 meV when squeezed and by +37 meV when stretched. Those make no single slope. The squeezed side alone gives a dE/d ln V of 1.38 eV and the stretched side 1.85, and neither counts as a result.", "The least direct gap changes by −28 meV when squeezed and by +37 meV when stretched. Those make no single slope. The squeezed side alone gives a dE/d ln V of 1.38 eV and the stretched side 1.85, and neither counts as a result."]}, "run_times": {"this_property": ["Our DFT code, r²SCAN relaxation in a fixed cell, 7 runs (44 atoms, 80 k-points): from 80 s (6 steps) to 3.9 min (7 steps) on 16 vCPUs, summing to 14 min.", "Our DFT code, r²SCAN single point with band energies, 3 runs (44 atoms, 18 k-points, bands at 32 k-points): 15 to 54 s each on 16 vCPUs, summing to 87 s.", "Together these used 4.2 vCPU-hours."]}}